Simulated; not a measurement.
{"formula": "CoRh5", "space_group": "P4/mmm", "property": "Bader charges", "method": {"name": "r²SCAN, with Bader's analysis of the density", "program": "our DFT code", "known_error": "In our tests on over 100 crystals, our DFT code's and VASP's mean charges of an element differed by 0.01 e in the median, and by about 0.3 e at most, in perchlorates, where our DFT code's match a calculation with all the electrons."}, "notes": ["Sites are numbered by element in the order of the structure's list, and are given only where an element's atoms differ by 0.05 e or more.", "A Bader charge is not an oxidation state: in a salt it's usually smaller, and in an alloy it also counts how the atoms share the space.", "Our own script averages the atoms' charges, and gives any maximum of the density on a bond between two like atoms of a non-metal or metalloid to those atoms.", "Electrons between the atoms, as in an electride, count as an atom's unless the density has a maximum there.", "The remaining notes are on the crystal's structure and ground state.", "r²SCAN puts the magnetic metals Cr, Fe and Co too low in energy beside many of their compounds, so one that has been made can seem unstable, most of all where that element is among its competing phases.", "r²SCAN can give a metal moments that are too large, or that the real one lacks, and can choose the wrong order."], "structure": {"cell": {"a": 2.683, "c": 11.129}, "sites": [["Co", "1a", 0, 0, 0], ["Rh", "1d", 0.5, 0.5, 0.5], ["Rh", "2g", 0, 0, 0.3299], ["Rh", "2h", 0.5, 0.5, 0.1567]], "relaxed_in": "r²SCAN", "starting_structure": "a calculated one from the Alexandria database"}, "values": {"mean_charges_e": {"Co": 0.38, "Rh": -0.08}, "charges_of_unlike_sites_e": {"Rh1": 0.01, "Rh2": -0.01, "Rh3": -0.19}, "mean_basin_volumes_Å3": {"Co": 10.3, "Rh": 14.0}}, "ground_state": {"method": "r²SCAN", "program": "our DFT code", "energy_above_hull_meV_per_atom": 28, "magnetic_order": "antiferromagnetic"}, "run_times": {"this_property": ["Our DFT code, r²SCAN single point with Bader charges (12 atoms, 648 k-points, spin-polarised): 44 s on 16 vCPUs (Intel Xeon)."]}}